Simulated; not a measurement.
{"formula": "Ta2Ru5SnB2", "space_group": "P4/mbm", "property": "optical response and colour of a metal", "method": {"name": "r²SCAN", "program": "dft", "known_error": "In our tests on 21 metals, its reflectance near 633 nm missed the measured one by 4 percentage points in the median, but by 19 to 28 in copper, TiN and AuAl₂, and in an earlier test by 38 in VN."}, "notes": ["The spectrum is that of independent particles, without local fields or spin–orbit coupling. The free electrons' damping isn't calculated, but taken as 0.1 eV. The transitions between bands are smeared by 0.1 eV, and their lifetimes, which would smooth peaks and dips, are left out.", "A reflectance is a flat surface's at normal incidence, and the colour is that of its mirror reflection in daylight. They and ε are means over polarisations. The film is free-standing and has that mean ε, and the sunlight is AM1.5G. The sphere is far smaller than the wavelength, and a value for a range is a mean over photon energy.", "The lowest plasmon is taken as the first energy at which ε₁ rises through zero with an ε₂ under 2, or under 5 if that zero is sharp."], "structure": {"cell": {"a": 9.397, "c": 3.015}, "sites": [["Ta", "4g", 0.1764, 0.6764, 0], ["Ru", "2c", 0, 0.5, 0.5], ["Ru", "8j", 0.0712, 0.2209, 0.5], ["Sn", "2a", 0, 0, 0], ["B", "4g", 0.378, 0.878, 0]], "relaxed_in": "r²SCAN", "starting_structure": "a calculated one from the Alexandria database"}, "values": {"unscreened_plasma_energy_of_free_electrons_eV": 2.98, "least_unscreened_plasma_energy_over_polarisations_eV": 1.46, "polarisation_of_plasmon_and_onset": "along c", "lowest_plasmon_eV": null, "interband_onset_eV": null, "reflectance_percent": {"450 nm": 52, "550 nm": 52, "633 nm": 53, "650 nm": 52}, "permittivity_at_633_nm": {"ε1": 19, "ε2": 25}, "interband_ε2": {"0.5 eV": 29, "0.75 eV": 9.0, "1 eV": 11, "1.25 eV": 14, "1.5 eV": 22, "2 eV": 25, "3 eV": 25, "5 eV": 15}, "colour_CIELAB": {"L*": 77, "a*": 1, "b*": 0, "C*": 1}, "sunlight_absorbed_by_an_opaque_piece_percent": 49, "daylight_through_a_10_nm_film_percent": 17, "width_of_hyperbolic_range_eV": 0.0, "absorption_of_a_small_sphere_in_water_um2_per_um3": {"400 to 700 nm": 7.3, "700 to 1350 nm": 2.6}, "mean_interband_ε2_from_800_to_2500_nm": 15}, "ground_state": {"method": "r²SCAN", "program": "dft", "energy_above_hull_meV_per_atom": 0, "magnetic_order": "none"}, "notes_on_the_results": {"notes": ["The free electrons' plasma energy is 2.98 eV (1.5 across c and 4.7 along c). The plasmon is given for light polarised along c, where the crystal conducts best. That polarisation's ε₁ first rises through zero at 0.76 eV, but with an ε₂ of 15 that is too damped to count as a plasmon. That polarisation has no plasmon up to 24 eV.", "Up to 8 eV, the mean ε₂ of the transitions between bands has a local peak of 25 at 3.1 eV. For light polarised along c, the ε₂ of the transitions between bands is already over 1 at 0.3 eV, the lowest energy that is looked at, so no onset is given.", "Between 0.5 and 5 eV, a small sphere of it in water absorbs with its most prominent peak at 0.72 eV, where its cross-section for each volume is 4.7 μm² per μm³ and ε is −4.7 + 14i for the polarisation that absorbs most. By 5 eV that cross-section has risen further, to 36. The sphere's plasmon needs ε₁ near −3.5 and a small ε₂.", "From 3.82 eV to 4.99 eV, ε₁ is negative for one polarisation and positive for another, and that is the widest of several such stretches. But to count as hyperbolic it has to be larger in size than ε₂ in both, and no such range is 0.05 eV wide. Within that stretch it comes nearest at 4.74 eV, where ε is −2.2 + 14i across c and 3.0 + 18i along c."]}, "run_times": {"this_property": ["r²SCAN single point with independent-particle optics (20 atoms, 224 k-points, 112-point k-mesh for the optics, 284 bands, k·p interpolation between the k-points): 8.3 min on 4 vCPUs (Intel Xeon)."]}}